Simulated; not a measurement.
{"formula": "C14H16N2O2", "space_group": "C2/c", "property": "orbital make-up of the electronic states", "method": {"name": "r²SCAN+rVV10, with Löwdin's projections of the states", "program": "our DFT code", "known_error": "In our tests on 61 crystals, our DFT code and VASP agreed within 0.05 eV on a centre and 1 point on a share nine times in ten, but another choice of orbitals often changes a share by 10 to 60% of itself, and typically moves a centre by 0.1 eV, or by 0.3 for an early metal's d and 0.7 for a metal's p."}, "notes": ["Our DFT code projects the states on free atoms' orbitals, made orthogonal by Löwdin's method, and our own script averages over energy, so counts and shares are approximate.", "A shell's centre is the mean energy of the middle 80% of its filled states, over all its element's atoms, and its marks are the means around their 10% and 90% points. Its count includes its share of the bonds, so a formally empty shell has one too.", "What a shell has below the lowest energy that is counted, as in the 2s bands of N, O and F, is left out, so its count can be short.", "Energies are from the valence-band top, and states are counted down to −12 eV. A shell may have gaps between its marks, so its centre is a mean and needn't be a level. Weight in a distant band can pull a mark far out, and the centre too.", "The shares of the highest filled and the lowest empty state are means over any states that are degenerate with them. Those within 0.3 eV can differ, since a flatter band nearby can outweigh that state.", "The rest of the states lies in shells that aren't named, such as most elements' outer s, or in no orbital, as between the atoms.", "The remaining notes are on the crystal's structure and ground state.", "In a crystal of molecules, the gap in r²SCAN+rVV10 was typically 35 to 45% narrower than by G₀W₀ in our tests."], "structure": {"cell": {"a": 25.75, "b": 5.796, "c": 8.132, "beta": 104.22}, "sites": [["C", "8f", 0.0296, 0.0294, 0.2868], ["C", "8f", 0.0965, 0.1916, 0.9759], ["C", "8f", 0.1076, 0.3822, 0.0863], ["C", "8f", 0.1373, 0.0481, 0.9525], ["C", "8f", 0.1607, 0.4268, 0.1703], ["C", "8f", 0.1901, 0.0957, 0.0379], ["C", "8f", 0.2017, 0.2844, 0.1458], ["H", "8f", 0.0301, 0.4371, 0.0876], ["H", "8f", 0.0415, 0.1891, 0.3587], ["H", "8f", 0.0509, 0.0172, 0.186], ["H", "8f", 0.0733, 0.3833, 0.7111], ["H", "8f", 0.1289, 0.0995, 0.3686], ["H", "8f", 0.1694, 0.4269, 0.7563], ["H", "8f", 0.2218, -0.0153, 0.0175], ["H", "8f", 0.2428, 0.3218, 0.2116], ["O", "8f", 0.0431, 0.1642, 0.8978], ["N", "8f", 0.0653, 0.4779, 0.6035]], "relaxed_in": "r²SCAN+rVV10", "starting_structure": "a measured one from the Crystallography Open Database"}, "values": {"filled_shells": {"C 2p": {"electrons_per_atom": 2.7, "centre_eV": -5.33, "lower_mark_eV": -9.7, "upper_mark_eV": -1.3}, "H 1s": {"electrons_per_atom": 0.6, "centre_eV": -6.37, "lower_mark_eV": -9.9, "upper_mark_eV": -3.5}, "O 2p": {"electrons_per_atom": 4.2, "centre_eV": -5.32, "lower_mark_eV": -9.2, "upper_mark_eV": -1.9}, "N 2p": {"electrons_per_atom": 4.1, "centre_eV": -5.72, "lower_mark_eV": -9.4, "upper_mark_eV": -0.9}}, "shares_within_0.3_eV_of_the_valence_band_top_percent": {"C 2p": 59, "N 2p": 25, "O 2p": 10, "H 1s": 2, "the rest": 3}, "shares_within_0.3_eV_of_the_conduction_band_bottom_percent": {"C 2p": 85, "H 1s": 2, "O 2p": 2, "N 2p": 2, "the rest": 10}, "shares_of_the_highest_filled_state_percent": {"C 2p": 60, "N 2p": 26, "O 2p": 11, "H 1s": 1, "the rest": 3}, "shares_of_the_lowest_empty_state_percent": {"C 2p": 85, "O 2p": 2, "H 1s": 2, "N 2p": 1, "the rest": 11}}, "ground_state": {"method": "r²SCAN+rVV10", "program": "our DFT code", "energy_above_hull_meV_per_atom": 183, "magnetic_order": "none"}, "notes_on_the_results": {"notes": ["The remaining notes are on the crystal's structure and ground state.", "Its volume ends 5% smaller than in the measured structure from which it began. The calculation leaves out thermal and zero-point expansion."]}, "run_times": {"this_property": ["Our DFT code, r²SCAN+rVV10 single point with density of states (68 atoms, 100 k-points, 700-point k-mesh for the density of states): 4.5 min on 16 vCPUs (Intel Xeon)."]}}